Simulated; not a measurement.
{"property": "binding energies and charge levels of a defect pair", "host": "zinc-blende GaAs", "formula": "GaAs", "space_group": "F-43m", "defect": "O on a site of As next to Se on a site of As", "symbol": "O_As–Se_As", "method": "The defects' values and the gaps are calculated by DFT, and not measured. The main ones are the hybrid HSE06's, with r²SCAN's beside them where those were obtained. The program is the DFT code, a plane-wave PAW code, at 420 eV, with one mean-value k-point in each supercell. In every functional the cell is held at r²SCAN's lattice, and the host's sites and the distances between them are r²SCAN's. At each charge r²SCAN relaxed many starts in the small cell (sites, bonds made or broken, spins and random moves), and the best of those in the main cell. HSE06 then relaxed the best few at the charges that might be stable, with further starts where a carrier might settle on one atom. In the main cell the lowest states' energies add r²SCAN's change from that k-point to a 2×2×2 mesh. Charged cells have Kumagai and Oba's correction (Phys. Rev. B 89, 195205), by our own code, with the static permittivity. Band edges are the perfect crystal's in the same functional, a hybrid's from a coarse mesh plus r²SCAN's change to a fine one, and they aren't shifted to the measured gap. As a check of the size, r²SCAN's lowest structures were relaxed again in the large cell. There is no spin–orbit coupling, dispersion term or vibrational energy. Each run's spin is collinear and fixed. Open shells with no net spin were tried only on dangling bonds in a covalent crystal, or where some moments had turned over by themselves. Holes on separate anions were mostly tried only with parallel spins, so their net spin is undecided.", "known_error": "Against 60 measured levels of pairs, most of them in Si and none a deep one in an oxide, this method's HSE06 missed by 0.09 eV on average and by at most 0.42, so close levels or spins may be in the wrong order, and 14 of the 60 came out metastable or at or beyond a band's edge. Against 18 measured binding energies HSE06 missed by 0.21 eV on average and by at most 0.74, nearly always binding too strongly. Other functionals' values weren't checked against measurements. Levels in wide-gap oxides and nitrides are probably less sure, since they move with the share of exact exchange. The large cell moved about 95% of r²SCAN's levels and bindings by 0.09 eV or less, though it tends to move a layered host's further. Searching 61 defects again, with three times the random moves, found a lower state in HSE06 for 5 of them, by 0.2 to 0.5 eV, and at 7 of 183 stable charges.", "definitions": "The two parts are nearest neighbours of their kinds of site, and an interstitial lies beside its partner or on an atom beside it. A binding energy is the separate parts' energy less the pair's, so it's positive where they attract. At a fixed charge the parts share it in the cheapest way that their counted states allow, which may leave a hole (h⁺) or an electron (e⁻) to the crystal. At a given Fermi level each has its own stable charge, and electrons come and go at that level. A neutral defect is the lowest of its neutral state and its charged ones with their carriers given to the crystal, at the band's edge or self-trapped. Each charge has the lowest sites, shape and spin that were found for it, so a level may join states on unlike sites. Levels are thermodynamic. Stable charges, structures and unlabelled values are HSE06's. A level at or just beyond an edge is of a localised state, and may lie inside the real gap, above all where HSE06's is too narrow. Another functional's values are for the same charges, from its own valence band, and may lie outside its own gap. They're left out where no such state was obtained in it, or its lowest isn't counted. A state isn't counted if a carrier has over 30% of its weight spread on the far half of the atoms, so shallow, hydrogen-like levels are missing, and such a donor or acceptor shows as charged across the gap. Nor is one in which the host breaks down at an extreme charge, by joining its anions with more holes than the parts bring or by further atoms leaving their sites, though most that have a milder charge's shape do count, as do most pairs with v_O at +2. Such states weren't searched in full. A state's energy is its cell's less the perfect cell's, with its electrons exchanged at the valence band's top and no reservoir for its atoms. Its nearest atoms are in Å from its middle. An atom's moment is the spin in its share of the cell, which can be a neighbour's dangling bond's. A small v is a vacancy.", "notes_with_values_in_HSE06_unless_they_name_another_method": ["Some of these results are doubtful; see the notes after them."], "band_gap_eV": {"HSE06": 1.35, "r2SCAN": 0.96}, "binding_energies": {"at_fixed_charge": [{"reaction": "O_As(+1) + Se_As(+1) → O_As–Se_As(+2)", "binding_eV": {"HSE06": -0.16, "r2SCAN": -0.15, "r2SCAN_in_the_large_cell": -0.16}}, {"reaction": "O_As(-1) + Se_As(+1) → O_As–Se_As(0)", "binding_eV": {"HSE06": 0.86, "r2SCAN": 0.84, "r2SCAN_in_the_large_cell": 0.83}}], "by_fermi_level_in_HSE06": [{"fermi_level": "the valence band's top", "reaction": "O_As(+1) + Se_As(+1) → O_As–Se_As(+2)", "binding_eV": {"HSE06": -0.16}}, {"fermi_level": "mid-gap", "reaction": "O_As(+1) + Se_As(+1) + 2 e⁻ → O_As–Se_As(0)", "binding_eV": {"HSE06": 0.26}}, {"fermi_level": "the conduction band's bottom", "reaction": "O_As(-1) + Se_As(+1) → O_As–Se_As(0)", "binding_eV": {"HSE06": 0.86}}], "between_neutral_defects_in_HSE06": {"binding_eV": {"HSE06": 1.3}, "with_their_carriers_in_the_crystal": ["Se_As(+1)"]}, "further_apart_in_r2SCAN": {"charge": 2, "about": "Some pairings beyond nearest neighbours, on the nearest pair's kinds of site, each relaxed once at its spin, with no search. A negative energy means that it's bound more strongly.", "pairings": [{"sites_apart_Å": 5.67, "energy_above_the_nearest_pair_eV": {"r2SCAN": -0.03}}]}}, "stable_charges_in_HSE06": [2, 0], "charge_transition_levels": [{"transition": "(+2/0)", "above_valence_band_eV": {"HSE06": 0.47, "r2SCAN": 0.23, "r2SCAN_in_the_large_cell": 0.23}, "below_conduction_band_in_HSE06_eV": 0.88}], "levels_of_metastable_charges_between": [{"transition": "(+2/+1)", "above_valence_band_eV": {"HSE06": 0.79, "r2SCAN": 0.52}, "below_conduction_band_in_HSE06_eV": 0.55}, {"transition": "(+1/0)", "above_valence_band_eV": {"HSE06": 0.14, "r2SCAN": -0.06}, "below_conduction_band_in_HSE06_eV": 1.21}], "parts_alone": {"O_As": {"stable_charges_in_HSE06": [1, -1], "charge_transition_levels": [{"transition": "(+1/-1)", "above_valence_band_eV": {"HSE06": 0.97, "r2SCAN": 0.73, "r2SCAN_in_the_large_cell": 0.72}, "below_conduction_band_in_HSE06_eV": 0.38}], "levels_of_metastable_charges_between": [{"transition": "(+1/0)", "above_valence_band_eV": {"HSE06": 1.04, "r2SCAN": 0.76, "r2SCAN_in_the_large_cell": 0.76}, "below_conduction_band_in_HSE06_eV": 0.31}, {"transition": "(0/-1)", "above_valence_band_eV": {"HSE06": 0.9, "r2SCAN": 0.7, "r2SCAN_in_the_large_cell": 0.69}, "below_conduction_band_in_HSE06_eV": 0.44}]}, "Se_As": {"stable_charges_in_HSE06": [1], "charge_transition_levels": []}}, "states": [{"method": "HSE06, with r²SCAN's change to the finer mesh in its energy", "charge": 2, "stable_for_fermi_levels_eV": [0.0, 0.47], "net_spin_μB": 0, "structure": "One O lies 0.52 Å from a 4-fold site of As, with 3 Ga at 1.96 to 2.03 Å. One Se lies on a 4-fold site of As, with 4 Ga at 2.55 to 2.58 Å. Those two atoms are 3.57 Å apart.", "energy_eV": {"HSE06": 3677.709}, "of_which_Kumagai_Oba_correction_eV": 0.244, "nearest_atoms": ["O -1.26 1.26 -0.12", "Se 1.26 -1.26 0.12", "Ga -0.34 0.34 1.34", "Ga -2.71 0.27 -1.14", "Ga -0.27 2.71 -1.14", "Ga -0.18 -2.77 -1.34", "Ga 2.77 0.18 -1.34", "Ga 2.74 -2.74 1.63"], "next_state_found": {"method": "HSE06, with r²SCAN's change to the finer mesh in its energy", "higher_by_eV": {"HSE06": 0.06}, "net_spin_μB": 0, "structure": "One Se lies on a 4-fold site of As, with 4 Ga at 2.54 to 2.65 Å. One O lies 0.51 Å from a 4-fold site of As, with 3 Ga at 1.96 to 2.04 Å. Those two atoms are 3.91 Å apart."}}, {"method": "HSE06, with r²SCAN's change to the finer mesh in its energy", "charge": 1, "stable_for_fermi_levels_eV": null, "net_spin_μB": 1, "structure": "One O lies 0.62 Å from a 4-fold site of As, with 3 Ga at 1.99 to 2.00 Å. One Se lies on a 4-fold site of As, with 4 Ga at 2.54 to 2.58 Å. Those two atoms are 4.60 Å apart. Its largest moments, in μB, are 0.42 on Ga.", "energy_eV": {"HSE06": 3678.504}, "of_which_Kumagai_Oba_correction_eV": 0.042}, {"method": "HSE06, with r²SCAN's change to the finer mesh in its energy", "charge": 0, "stable_for_fermi_levels_eV": [0.47, 1.35], "net_spin_μB": 0, "structure": "One Ga lies between the sites, with 1 O at 1.99 Å, 1 Ga at 2.52 Å and 2 As at 2.61 Å. One O lies 0.77 Å from a 4-fold site of As, with 3 Ga at 1.94 to 1.99 Å. One Se lies on a 4-fold site of As, with 3 Ga at 2.48 Å. A 4-fold site of Ga is empty, 1.36 Å from the Ga, 2.58 Å from the O and 2.42 Å from the Se.", "energy_eV": {"HSE06": 3678.642}, "of_which_Kumagai_Oba_correction_eV": 0, "nearest_atoms": ["Ga -0.79 0.79 0.81", "O -0.94 0.94 -1.17", "Se 1.56 -1.56 -0.53", "Ga -2.40 -0.06 -1.98", "Ga 0.06 2.40 -1.98", "As -1.26 -1.40 2.15", "As 1.40 1.26 2.15", "Ga 0.21 -3.05 -1.98", "Ga 3.05 -0.21 -1.98", "Ga 3.03 -3.03 0.84", "Ga -2.56 2.56 1.14", "As 1.61 1.18 -3.40", "As -1.18 -1.61 -3.40"], "next_state_found": {"method": "HSE06", "higher_by_eV": {"HSE06": 0.4}, "net_spin_μB": 0, "structure": "One O lies 0.84 Å from a 4-fold site of As, with 3 Ga at 1.93 to 1.99 Å. One Se lies on a 4-fold site of As, with 4 Ga at 2.51 to 2.87 Å. One Ga lies between the sites, with 1 O at 1.99 Å, 2 As at 2.61 to 3.07 Å, 3 Ga at 2.61 to 3.33 Å and 1 Se at 2.87 Å. A 4-fold site of Ga is empty, 2.73 Å from the O, 2.41 Å from the Se and 1.21 Å from the Ga."}}, {"method": "HSE06, with r²SCAN's change to the finer mesh in its energy", "charge": -1, "stable_for_fermi_levels_eV": null, "net_spin_μB": 1, "structure": "One Ga lies between the sites, with 1 O at 2.05 Å, 3 Ga at 2.64 to 3.31 Å, 2 As at 2.74 to 2.95 Å and 1 Se at 2.93 Å. One O lies 0.98 Å from a 4-fold site of As, with 3 Ga at 1.89 to 2.05 Å. One Se lies on a 4-fold site of As, with 4 Ga at 2.48 to 2.93 Å. A 4-fold site of Ga is empty, 1.16 Å from the Ga, 2.89 Å from the O and 2.50 Å from the Se. Its largest moments, in μB, are 0.21 on Ga and 0.19 on Ga.", "energy_eV": {"HSE06": 3680.635}, "of_which_Kumagai_Oba_correction_eV": 0.127}], "search": {"charges_tried": [-2, -1, 0, 1, 2, 3, 4], "r2SCAN_relaxations_in_the_small_cell": 350, "r2SCAN_relaxations_in_the_main_cell": 35, "HSE06_relaxations": 14}, "host_crystal": {"lattice": "relaxed in r²SCAN", "primitive_cell_Å": ["2.8335 -2.8335 0.0000", "-2.8335 0.0000 -2.8333", "2.8335 2.8335 0.0000"], "atoms_Å": ["Ga 0.0000 0.0000 0.0000", "As 1.4167 -1.4167 -1.4167"], "static_permittivity_in_r2SCAN_xx_yy_zz": [13.6, 13.6, 13.6], "supercells": {"small": {"atoms": 64, "nearest_image_Å": 11.3}, "main": {"atoms": 216, "nearest_image_Å": 17.0, "matrix": [[3, 6, 3], [3, 0, 3], [3, 0, -3]], "k_point": [0.23, -0.23, -0.25]}, "large": {"atoms": 440, "nearest_image_Å": 23.7}}}, "notes_on_the_results": {"notes_with_values_in_HSE06_unless_they_name_another_method": ["O_As–Se_As(0) has more of the host's atoms off their sites than at +2, so its further carriers may be held by the rearranged host as much as by the defect.", "O_As(-1) has more of the host's atoms off their sites than at +1, so its further carriers may be held by the rearranged host as much as by the defect."]}, "run_times": ["search of many r²SCAN relaxations, four at a time, in the small cell, 11 runs (64 atoms): 1,114 to 1,825 s each on 16 vCPUs (AMD EPYC).", "r²SCAN relaxation, in the main cell: 72 s on 32 vCPUs (AMD EPYC).", "r²SCAN relaxation, in the main cell, 36 runs: 7 to 20 s each on one H100.", "HSE06 band edges, in the primitive cell (2 atoms): 15 s on 32 vCPUs (AMD EPYC).", "r²SCAN band edges, in the primitive cell, 2 runs (2 atoms): 6 to 25 s each on 32 vCPUs (AMD EPYC).", "HSE06 relaxation, in the main cell, 15 runs: 16 to 57 s each on one H100.", "r²SCAN single point, in the main cell on 2×2×2 k-points: 273 s on 32 vCPUs (AMD EPYC).", "r²SCAN single point, in the main cell on 2×2×2 k-points, 23 runs: 10 to 21 s each on one H100.", "r²SCAN single point, in the main cell, 9 runs: 5 to 8 s each on one H100.", "r²SCAN relaxation, in the large cell, 3 runs: 14 to 19 s each on one H100."]}